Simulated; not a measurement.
{"formula": "ScNiBC", "space_group": "P4/nmm", "property": "plasma frequency and Fermi velocity", "method": {"name": "r²SCAN", "program": "The DFT code and BoltzTraP2 26.3.1", "known_error": "In our tests on 28 metals, its plasma frequencies missed the measured ones by 13% in the median and were mostly too high, most of all in the magnets Fe and FeSn, at 1.7 and 2.6 times the measured."}, "notes": ["BoltzTraP2 interpolated the bands from 228 irreducible k-points. The sums over the Fermi surface are at 300 K, without spin–orbit coupling. The plasma frequency is Drude's, unscreened. All electrons are taken to have one mean free path λ, which isn't calculated. Correlations that make electrons heavier are left out."], "structure": {"origin_choice": 2, "cell": {"a": 3.372, "c": 7.474}, "sites": [["Sc", "2c", 0.25, 0.25, 0.3481], ["Ni", "2a", 0.75, 0.25, 0], ["B", "2c", 0.25, 0.25, 0.8441], ["C", "2c", 0.25, 0.25, 0.6455]], "relaxed_in": "r²SCAN", "starting_structure": "a calculated one from the Alexandria database"}, "values": {"plasma_frequency_eV": 2.82, "rms_fermi_velocity_1e5_m_per_s": 4.36, "resistivity_times_mean_free_path_1e-16_ohm_m2": 29.1, "lowest_plasma_frequency_eV": 2.54, "highest_plasma_frequency_eV": 3.32, "resistivity_times_mean_free_path_along_best_axis_1e-16_ohm_m2": 21.5, "resistivity_times_mean_free_path_along_worst_axis_1e-16_ohm_m2": 35.4}, "ground_state": {"method": "r²SCAN", "program": "dft", "energy_above_hull_meV_per_atom": 0, "magnetic_order": "none"}, "notes_on_the_results": {"notes": ["The plasma frequency is 2.54 eV in the ab plane and 3.32 along c, with a root mean square of 2.82. On their own k-mesh, these sums have 0.17 states per eV and atom at the Fermi level.", "The resistivity times λ is 35.4 × 10⁻¹⁶ Ω m² in the ab plane and 21.5 along c, with a harmonic mean of 29.1."]}, "run_times": {"this_property": ["r²SCAN single point with band energies, 2 runs (8 atoms, 512 k-points): 13 s (bands at 93 k-points) and 17 s (bands at 228 k-points) on 4 vCPUs (AMD EPYC).", "r²SCAN single point with band energies (8 atoms, 512 k-points, bands at 320 k-points): 9 s on 16 vCPUs (AMD EPYC).", "BoltzTraP2, band interpolation and Boltzmann transport, 2 runs (8 atoms, 6 bands): 6 s (93 irreducible k-points) and 7 s (228 irreducible k-points) on 4 vCPUs (AMD EPYC).", "Together these used 5.3 vCPU-minutes."]}}